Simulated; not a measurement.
{"what": "the Al 2p, Ti 2p and O 1s XPS lines at a defect", "defect": "a vacancy of O", "place": "2.2 Å from the electrode's outer plane at interface 1", "stack": "amorphous Al₂O₃ between TiN(001) electrodes", "series": ["XPS lines: A vacancy of O at the interface, for amorphous Al₂O₃ between electrodes, by the electrode"], "model": "The clean cell has 300 atoms and an area of 116 Å², with sides of 10.8 and 10.8 Å. It repeats the electrode and the oxide with no vacuum, so it's a shorted capacitor with two interfaces, whose outer planes of metal are 17.5 Å apart. The electrode is 5 atomic planes of rock-salt TiN(001). It has r²SCAN's lattice. The oxide has its exact formula, with no further oxygen for the electrode. So thin a glass lies partly in layers along the electrodes. In r²SCAN this glass's bands lie about 0.6 eV lower in its middle than near its faces, which a charged defect feels. The learned potential PET-MAD melted the oxide and cooled it over 19 ps to its bulk's density, with springs that kept the electrode whole and the layers from mixing. r²SCAN took one of 3 such stacks, in which less space charge was frozen than in the lowest, tried 14 local disturbances on it (none of the last round lowered it by over 0.06 eV), and relaxed its atoms and period. It is one model, and a real interface has many structures. A barrier comes from a straight line through the oxide's inner potentials, extended towards the metal, though in a glass they can bend. ", "method": "XPS binding energies by ΔSCF in VASP 6.6.1, with plane waves to 420 eV and PAW potentials, in the meta-GGA r²SCAN, the meta-GGA LAK and the GGA PBEsol, each self-consistent. A binding energy is the total energy with one core electron taken from one atom, less the ground state's, with the atoms held. The valence electrons relax about the hole. The hole is spherical and has no spin, and the other core electrons are frozen, so there are no multiplets, spin–orbit splittings, satellites or widths. The structures were relaxed beforehand in our DFT code's r²SCAN. The runs have the one k-point (¼, ¼, 0), 0.2 eV of Gaussian smearing and no spin. The electron goes to the Fermi level, so the cell stays neutral. The hole's periodic images are removed by this study's own model of a Gaussian charge between grounded plates, with the oxide's calculated optical permittivity. The metal's electrons screen the hole, partly on its own atom, whose gain is counted in the bands within about 1 eV of the Fermi level. Holes are made only in the metal and within about 5.5 Å of it, since in so small a cell a further one and its images can pull the oxide's conduction band down to the Fermi level. The defect has the lowest form that a search found near its site, from starts that were built by rule or proposed by learned potentials. It's named as it was built, and its bonds show what it became. Only a few of the added and near atoms have a hole. Most near ones were picked for a bond to an added atom or for the largest change of their potential in our DFT code, so they aren't typical. The Fermi level sets its charge. Its own images are removed by that model too, with the static permittivity and a charge that is fitted to the far atoms' levels. The PAW files are Al_GW, N, O and Ti_sv. Where mixing didn't settle, a run went on by direct minimisation, and any error from FEXCP is that first try's.", "known_errors": "Against measurements, this study's HSE06 values (r²SCAN's at metals) were off on average by 0.32 eV (28.4%) in 55 shifts of atoms at interfaces or defects (with the right sign in 50 of the 51 of 0.3 eV or more), 0.33 eV (12.1%) in 16 shifts between layers (with the right sign in 16 of the 16 of 0.3 eV or more) and 0.42 eV (42% of a typical shift of 1 eV) in 38 lines counted from another element's or from a metal's Fermi level. Our marks are 25% with nine right signs in ten for each of the first two groups, and 0.5 eV for the third. By those, the first misses. Without GeO₂'s values, whose miss led us to change Ge's PAW file, the first group was 0.29 eV (26.6%) off, and the first misses. 49 more measured values have no calculated one. A measured peak's assignment to a bonding is itself often inferred, and some were measured on another shell, as Ga's and Ge's 3d. Of the shifts in the first two groups, O's 12 were 0.50 eV (32.1%) off. As a test of the frozen core, HSE06's shifts between gas molecules were set against all-electron ΔSCF in PySCF: Al 2p was, on average over 2 shifts, 0.15 eV (12%) off; Ti 2p was, in one shift, 0.29 eV (7%) too large; O 1s was, on average over 15 shifts, 0.02 eV (1%) off. The oxide's binding energies include this model's interface dipole, and are probably too high: against 18 measurements, such stacks' barriers for electrons in our DFT code's HSE06 were 0.8 eV off on average (25%) with oxidised interfaces and 1.3 eV (42%) with stoichiometric ones, mostly too low. In r²SCAN, in two stacks on Ru, a 4 × 4 mesh of k-points lowered the metal's line by 0.12 to 0.13 eV, which can be most of a metal atom's shift, and six of the oxide's by up to 0.06 eV (6% of a shift of 1 eV). In four stacks, twice the area moved eight of the oxide's lines by −0.07 to +0.12 eV. It raised most those whose hole draws part of an electron into the oxide, as happens where the barrier is low. ", "notes": ["In r²SCAN this glass's bands lie about 0.6 eV lower in its middle than near its faces, which a charged defect feels. ", "No value is given where the hole and its periodic images pull an empty level of the oxide down to the Fermi level, and so draw electrons from the metal, which sudden photoemission need not do. That is so in r²SCAN, LAK and PBEsol for O131 in the clean stack and O163 in the clean stack, and in PBEsol for O163 with the defect."], "conventions": "A shift is positive where the binding energy is higher, and counts from a layer's mean line in the clean stack: Al 2p and O 1s from that of the amorphous Al₂O₃ and Ti 2p from that of the electrode. A mean line is that of the layer's regular inner atoms, with their mean initial state and the mean screening of up to three of them. In the oxide they are those 3 to 5.5 Å from the metal, which screens them more than it would a thick film, and so unevenly that this zero is uncertain by a few tenths of an eV. A shift's initial-state part is that of the core's Kohn–Sham level in the ground state, and its final-state part is the rest, which comes from how the hole is screened. Each binding energy is calculated as a difference from the same line in a gas, and put on an absolute scale by the measured Al 2p at 79.33 eV in Al(C₅H₇O₂)₃ (as given in Schaaf, Lawrence Berkeley Laboratory preprint LBL-4176, 1975, on an old scale that is probably about 0.2 eV low), Ti 2p₃/₂ at 465.4 eV in TiCl₄ (as given in Kahk, Faraday Discuss., 236, 364, 2022) and O 1s at 539.9 eV in H₂O (as given in Huang, J. Chem. Theory Comput., 20, 7990, 2024). A shift uses no measured value. Bader charges are our DFT code's, in r²SCAN, without the hole. Atoms keep their numbers in the clean stack. A depth counts from the plane that divides two layers, which an interface's own atoms can lie on either side of. Added atoms follow the last. A change is an atom's binding energy with the defect, less its own in the clean stack. Places in Å count from the defect's centre, with z across the layers.", "mean_lines_of_the_clean_stack": [{"line": "Ti 2p", "layer": "electrode", "inner_atoms": 13, "of_which_a_hole_counts_in_the_mean": 1, "shift_eV": "the zero", "Ti 2p₃/₂ binding energy from the Fermi level, eV": {"r²SCAN": 455.18, "LAK": 455.05, "PBEsol": 455.61}, "standard_deviation_of_their_initial_state_shifts_in_PBEsol_eV": 0.02}, {"line": "Al 2p", "layer": "amorphous Al₂O₃", "inner_atoms": 18, "of_which_a_hole_counts_in_the_mean": 3, "shift_eV": "the zero", "Al 2p binding energy from the Fermi level, eV": {"r²SCAN": 76.13, "LAK": 76.25, "PBEsol": 75.88}, "standard_deviation_of_their_initial_state_shifts_in_PBEsol_eV": 0.4, "part of the line that is screening by the other layers, in the continuum model, eV": -0.47}, {"line": "O 1s", "layer": "amorphous Al₂O₃", "inner_atoms": 29, "of_which_a_hole_counts_in_the_mean": 2, "shift_eV": "the zero", "O 1s binding energy from the Fermi level, eV": {"r²SCAN": 532.75, "LAK": 532.85, "PBEsol": 532.59}, "standard_deviation_of_their_initial_state_shifts_in_PBEsol_eV": 0.36, "part of the line that is screening by the other layers, in the continuum model, eV": -0.51}], "the_same_atoms_in_the_clean_stack": [{"atom": "Al170", "place": "3.7 Å into the amorphous Al₂O₃ from the electrode's outer plane at interface 1", "bonds_angstrom": {"O237": 1.79, "O282": 1.8, "O163": 1.812, "O214": 1.814}, "bader_charge": 2.59, "Al 2p shift, eV": {"r²SCAN": 0.36, "LAK": 0.38, "PBEsol": 0.34}, "parts_of_PBEsol's_shift_eV": {"initial_state": 0.37, "final_state": -0.03}, "Al 2p binding energy from the Fermi level, eV": {"r²SCAN": 76.49, "LAK": 76.63, "PBEsol": 76.23}, "its_gain_of_electrons_with_the_hole_in_r²SCAN": 0.06}, {"atom": "Ti123", "place": "in the electrode's outer plane at interface 1", "bonds_angstrom": {"N111": 2.02, "N89": 2.043, "N112": 2.076, "N105": 2.195, "N120": 2.228, "O237": 2.244}, "bader_charge": 1.88, "Ti 2p shift, eV": {"r²SCAN": 0.08, "LAK": 0.08, "PBEsol": 0.05}, "parts_of_PBEsol's_shift_eV": {"initial_state": 0.12, "final_state": -0.07}, "Ti 2p₃/₂ binding energy from the Fermi level, eV": {"r²SCAN": 455.26, "LAK": 455.13, "PBEsol": 455.66}}, {"atom": "O163", "place": "5.4 Å into the amorphous Al₂O₃ from the electrode's outer plane at interface 1", "bonds_angstrom": {"Al197": 1.779, "Al170": 1.812, "Al255": 1.838}, "bond_angles_degrees": [111, 123, 126], "bader_charge": -1.72}, {"atom": "O150", "place": "3.8 Å into the amorphous Al₂O₃ from the electrode's outer plane at interface 1", "bonds_angstrom": {"Al165": 1.748, "Al270": 1.805, "Al273": 1.855}, "bond_angles_degrees": [104, 118, 124], "bader_charge": -1.73, "O 1s shift, eV": {"r²SCAN": 0.06, "LAK": 0.05, "PBEsol": 0.07}, "parts_of_PBEsol's_shift_eV": {"initial_state": 0.11, "final_state": -0.04}, "O 1s binding energy from the Fermi level, eV": {"r²SCAN": 532.81, "LAK": 532.91, "PBEsol": 532.65}, "its_gain_of_electrons_with_the_hole_in_r²SCAN": 0.0}], "with_the_defect": [{"place": "2.2 Å into the amorphous Al₂O₃ from the electrode's outer plane at interface 1", "new_bonds_angstrom": {"O238–Al265": 1.92}, "broken_bonds_angstrom": {"O138–Al265": 2.51}, "atoms_with_a_hole": [{"atom": "Al170", "which": "1.6 Å from the defect's centre", "place": "3.6 Å into the amorphous Al₂O₃ from the electrode's outer plane at interface 1", "bonds_angstrom": {"O214": 1.845, "O282": 1.849, "O163": 1.869}, "bond_angles_degrees": [90, 105, 106], "bader_charge": 1.49, "Al 2p shift, eV": {"r²SCAN": -0.81, "LAK": -0.76, "PBEsol": -0.61}, "parts_of_PBEsol's_shift_eV": {"initial_state": 0.3, "final_state": -0.91}, "Al 2p binding energy from the Fermi level, eV": {"r²SCAN": 75.33, "LAK": 75.49, "PBEsol": 75.27}, "its_gain_of_electrons_with_the_hole_in_r²SCAN": 0.05, "change_eV": {"r²SCAN": -1.17, "LAK": -1.14, "PBEsol": -0.96}, "parts_of_PBEsol's_change_eV": {"initial_state": -0.07, "final_state": -0.89}}, {"atom": "Ti123", "which": "2.2 Å from the defect's centre", "place": "in the electrode's outer plane at interface 1", "bonds_angstrom": {"N111": 2.025, "N89": 2.063, "N112": 2.087, "N105": 2.172, "N120": 2.211}, "bader_charge": 1.79, "Ti 2p shift, eV": {"r²SCAN": 0.02, "LAK": 0.04, "PBEsol": -0.02}, "parts_of_PBEsol's_shift_eV": {"initial_state": 0.04, "final_state": -0.06}, "Ti 2p₃/₂ binding energy from the Fermi level, eV": {"r²SCAN": 455.2, "LAK": 455.09, "PBEsol": 455.59}, "change_eV": {"r²SCAN": -0.06, "LAK": -0.04, "PBEsol": -0.07}, "parts_of_PBEsol's_change_eV": {"initial_state": -0.07, "final_state": 0.0}}, {"atom": "O163", "which": "3.3 Å from the defect's centre", "place": "5.4 Å into the amorphous Al₂O₃ from the electrode's outer plane at interface 1", "bonds_angstrom": {"Al197": 1.775, "Al255": 1.835, "Al170": 1.869}, "bond_angles_degrees": [111, 121, 129], "bader_charge": -1.71, "O 1s shift, eV": {"r²SCAN": -0.19, "LAK": -0.19}, "O 1s binding energy from the Fermi level, eV": {"r²SCAN": 532.56, "LAK": 532.66}, "its_gain_of_electrons_with_the_hole_in_r²SCAN": 0.01}, {"atom": "O150", "which": "2.4 Å from the defect's centre", "place": "3.7 Å into the amorphous Al₂O₃ from the electrode's outer plane at interface 1", "bonds_angstrom": {"Al165": 1.766, "Al270": 1.8, "Al273": 1.876}, "bond_angles_degrees": [105, 116, 121], "bader_charge": -1.77, "O 1s shift, eV": {"r²SCAN": -0.05, "LAK": -0.08, "PBEsol": 0.0}, "parts_of_PBEsol's_shift_eV": {"initial_state": 0.37, "final_state": -0.37}, "O 1s binding energy from the Fermi level, eV": {"r²SCAN": 532.7, "LAK": 532.77, "PBEsol": 532.58}, "its_gain_of_electrons_with_the_hole_in_r²SCAN": 0.0, "change_eV": {"r²SCAN": -0.11, "LAK": -0.13, "PBEsol": -0.07}, "parts_of_PBEsol's_change_eV": {"initial_state": 0.26, "final_state": -0.33}}], "near_atoms_angstrom": {"Al170": [0.35, 0.74, 1.4], "Al258": [0.63, -1.82, -0.01], "Al270": [-2.0, 0.03, -0.19], "Ti123": [0.28, 0.36, -2.16], "O150": [-1.85, -0.27, 1.58], "O233": [-1.28, -2.3, -0.07], "O214": [2.2, 0.77, 1.41], "N105": [0.62, -1.77, -1.99], "N120": [-1.87, -0.11, -2.05], "O286": [0.23, -1.97, 1.95], "O282": [-0.16, 2.52, 1.31], "O287": [2.6, -1.56, 0.01], "O235": [-2.45, 1.89, -0.12], "N111": [2.28, 0.72, -2.09], "N112": [-0.2, 2.39, -2.09], "Al273": [-1.64, -2.13, 1.74], "O163": [0.37, 0.29, 3.22]}, "PBEsol's initial-state changes of the near atoms' lines, with no hole, eV": {"Al170 2p": -0.07, "Al258 2p": -0.02, "Al270 2p": 0.01, "Ti123 2p": -0.07, "O150 1s": 0.26, "O233 1s": 0.06, "O214 1s": -0.12, "N105 1s": 0.12, "N120 1s": 0.11, "O286 1s": 0.04, "O282 1s": -0.1, "O287 1s": 0.02, "O235 1s": -0.03, "N111 1s": 0.0, "N112 1s": 0.01, "Al273 2p": 0.03, "O163 1s": -0.2}}], "agreement_of_the_functionals_on_the_changes": {"margin": 0.1, "all methods": {"on_each_atom's_sign": {"agree": 1, "disagree": 0, "too_close_to_tell": 2}, "on_each_pair's_order": {"agree": 2, "disagree": 0, "too_close_to_tell": 1}}, "LAK against r²SCAN": {"on_each_atom's_sign": {"agree": 2, "disagree": 0, "too_close_to_tell": 1}, "on_each_pair's_order": {"agree": 2, "disagree": 0, "too_close_to_tell": 1}, "mean_difference": 0.01, "mean_absolute_difference_as_percent_of_the_mean_size": 5.2, "mean_absolute_difference_in_changes_between_atoms_as_percent_of_their_mean_size": 4.5}, "PBEsol against r²SCAN": {"on_each_atom's_sign": {"agree": 1, "disagree": 0, "too_close_to_tell": 2}, "on_each_pair's_order": {"agree": 2, "disagree": 0, "too_close_to_tell": 1}, "mean_difference": 0.08, "mean_absolute_difference_as_percent_of_the_mean_size": 19.4, "mean_absolute_difference_in_changes_between_atoms_as_percent_of_their_mean_size": 19.8}}, "median minutes for one hole on 32 CPUs, with each functional starting from the last one's orbitals": {"PBEsol": 10.6, "r²SCAN": 5.7, "LAK": 5.3}, "run_times": ["single points of the ground state in VASP, in PBEsol, then r²SCAN, then LAK, 2 runs (299 to 300 atoms): 1,493 to 1,849 s each on 32 vCPUs (AMD EPYC, Intel Xeon).", "single points with a core hole in VASP, in PBEsol, then r²SCAN, then LAK, 15 runs (299 to 300 atoms): 887 to 1,528 s each on 32 vCPUs (AMD EPYC, Intel Xeon)."]}